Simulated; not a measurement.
{"formula": "Ti8Sn", "space_group": "I4/mmm", "property": "relaxed structure and formation energy", "method": {"name": "r²SCAN", "program": "dft", "known_error": "On alloys and other crystals with few anions or none in our tests, it missed measured formation enthalpies by 0.05 eV per atom and volumes by 1.5% on average. Its competing phases and elements may have used any of our builds. Put on one zero, their energies agreed within 0.13 meV per atom in nine of ten, but about one magnetic run in fifty ended in another state."}, "notes": ["A learned potential took the relaxation's first steps, and DFT finished it. No distortion of lower symmetry was looked for, except any that an order of spins or orbitals brings, so the crystal may be unstable against one.", "The values with spin–orbit coupling rest on a further run, with no atom moved and the spins started along c. All the others leave it out.", "The hull is built from a list of measured and predicted phases of these elements, in the same method. Most of those were relaxed by a learned potential and then loosely by DFT, which in a few left the potential's cell as it was.", "In our tests the cohesive energies of 22 transition metals missed by 0.4 eV per atom on average, and a compound carries its elements' errors in proportion.", "The states at the Fermi level are averaged over about 0.1 eV.", "A label such as Ti1 counts that element's sites, in the structure's order.", "The formation energy is relative to ω-Ti (lower in r²SCAN than its usual form) and grey Sn.", "Our list of phases has no other structure of this formula, so none was compared.", "r²SCAN puts grey tin, the reference for Sn, about 0.1 eV per atom too far below white tin, the metal (against the real difference in Mehl et al., arXiv:2010.07168). So a metal's formation energy can be about 0.1 eV too high for each Sn atom, as our fit to measured intermetallics also finds, with a wide scatter. That changes its energy above the hull only where elemental Sn is a competing phase."], "caution": "Some of these results are doubtful; see the notes after them.", "values": {"formation_energy_eV_per_atom": -0.111, "energy_above_hull_meV_per_atom": 42, "cohesive_energy_eV_per_atom": 4.64, "band_gap_eV": 0.0, "states_at_fermi_level_per_eV_per_atom": 1.09, "unenhanced_sommerfeld_coefficient_mJ_per_K2_per_mol_of_atoms": 2.56, "density_g_per_cm3": 5.24, "volume_Å3_per_atom": 17.66, "magnetic_order": "antiferromagnetic", "kind_of_order_is_decided_in_this_method": false, "net_moment_μB_per_formula_unit": 0.0, "formation_energy_with_spin_orbit_eV_per_atom": -0.111, "band_gap_with_spin_orbit_eV": 0.0, "states_at_fermi_level_with_spin_orbit_per_eV_per_atom": 1.08, "dimensions_of_bonding": 3, "is_polar": false, "nearest_neighbours_Å": {"Ti–Ti": 2.82, "Ti–Sn": 2.94}, "neighbours": {"Ti1": "10 Ti at 2.82 to 3.06 Å and 2 Sn at 2.94 Å [cuboctahedron]", "Ti2": "11 Ti at 2.86 to 2.94 Å and 1 Sn at 3.02 Å [cuboctahedron]", "Sn": "12 Ti (8 at 2.94 and 4 at 3.02 Å) [cuboctahedron]"}, "shortest_distances_of_other_pairs_Å": {"Sn–Sn": 3.97}, "lowest_mixture_of_other_formulas": [{"formula": "Ti", "share_of_atoms": 0.556}, {"formula": "Ti3Sn", "space_group": "Pm-3n", "share_of_atoms": 0.444, "formation_energy_eV_per_atom": -0.344, "structure_is_by_analogy": true}], "energy_above_that_mixture_meV_per_atom": 42}, "structure": {"cell": {"a": 8.945, "c": 3.972}, "sites": [["Ti", "8h", 0.329, 0.329, 0], ["Ti", "8i", 0.3378, 0, 0], ["Sn", "2a", 0, 0, 0]], "relaxed_in": "r²SCAN", "before_relaxation": {"source": "a calculated one from the Alexandria database", "space_group": "I4/mmm", "cell": {"a": 8.937, "c": 3.979}, "sites": [["Ti", "8h", 0.3289, 0.3289, 0], ["Ti", "8i", 0.3375, 0, 0], ["Sn", "2a", 0, 0, 0]]}}, "notes_on_the_results": {"notes": ["The relaxed crystal is itself among the listed phases, one from Alexandria.", "The magnetic order is undecided, since the lowest states are too close to rank with confidence. DFT often gives a metal weak moments that the real one lacks, so this one's may not be real."]}, "run_times": {"relaxation_and_ground_state": ["The learned potential PET-MAD, first guess at the structure, which DFT may not use (9 atoms): 14 s on 4 vCPUs (AMD EPYC).", "r²SCAN single point, 12 runs: from 6 s (9 atoms, 192 k-points, light settings) to 2.4 min (9 atoms, 648 k-points, spin-polarised) on 4 vCPUs, summing to 8.1 min.", "r²SCAN relaxation (9 atoms, 320 k-points, 4 steps): 18 s on 4 vCPUs (Intel Xeon 6975P-C).", "r²SCAN single point with band energies (9 atoms, 648 k-points, bands at 224 k-points, spin-polarised): 2.0 min on 4 vCPUs (AMD EPYC 9R45).", "r²SCAN single point with density of states (9 atoms, 192 k-points, 1,536-point k-mesh for the density of states, spin-polarised): 1.7 min on 4 vCPUs (Intel Xeon).", "r²SCAN+SOC single point with density of states (9 atoms, 192 k-points, 1,536-point k-mesh for the density of states): 8.9 min on 4 vCPUs (Intel Xeon).", "Together these used 85 vCPU-minutes."]}}